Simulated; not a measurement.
{"formula": "Ag4Au3Zn", "space_group": "C2/m", "property": "Bader charges", "method": {"name": "r²SCAN, with Bader's analysis of the density", "program": "our DFT code", "known_error": "In our tests on over 100 crystals, our DFT code's and VASP's mean charges of an element differed by 0.01 e in the median, and by about 0.3 e at most, in perchlorates, where our DFT code's match a calculation with all the electrons."}, "notes": ["Sites are numbered by element in the order of the structure's list, and are given only where an element's atoms differ by 0.05 e or more.", "A Bader charge is not an oxidation state: in a salt it's usually smaller, and in an alloy it also counts how the atoms share the space.", "Our own script averages the atoms' charges, and gives any maximum of the density on a bond between two like atoms of a non-metal or metalloid to those atoms.", "Electrons between the atoms, as in an electride, count as an atom's unless the density has a maximum there.", "The values leave out spin–orbit coupling."], "structure": {"cell": {"a": 19.435, "b": 2.928, "c": 4.92, "beta": 104.07}, "sites": [["Ag", "4i", 0.1202, 0, 0.4714], ["Ag", "4i", 0.3753, 0, 0.0288], ["Au", "2a", 0, 0, 0], ["Au", "4i", 0.2509, 0, 0.253], ["Zn", "2d", 0, 0.5, 0.5]], "relaxed_in": "r²SCAN", "starting_structure": "a calculated one from the Alexandria database"}, "values": {"mean_charges_e": {"Ag": 0.08, "Au": -0.26, "Zn": 0.44}, "charges_of_unlike_sites_e": {"Ag1": 0.04, "Ag2": 0.12, "Au1": -0.43, "Au2": -0.17}, "mean_basin_volumes_Å3": {"Ag": 16.4, "Au": 19.0, "Zn": 13.2}}, "ground_state": {"method": "r²SCAN", "program": "our DFT code", "energy_above_hull_meV_per_atom": 47, "magnetic_order": "none"}, "run_times": {"this_property": ["Our DFT code, r²SCAN single point with Bader charges (8 atoms, 720 k-points): 13 s on 16 vCPUs (AMD EPYC)."]}}